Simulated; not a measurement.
{"formula": "SrPdAl3", "space_group": "I4mm", "property": "orbital make-up of the electronic states", "method": {"name": "r²SCAN, with Löwdin's projections of the states", "program": "our DFT code", "known_error": "In our tests on 61 crystals, our DFT code and VASP agreed within 0.05 eV on a centre and 1 point on a share nine times in ten, but another choice of orbitals often changes a share by 10 to 60% of itself, and typically moves a centre by 0.1 eV, or by 0.3 for an early metal's d and 0.7 for a metal's p."}, "notes": ["Our DFT code projects the states on free atoms' orbitals, made orthogonal by Löwdin's method, and our own script averages over energy, so counts and shares are approximate.", "A shell's centre is the mean energy of the middle 80% of its filled states, over all its element's atoms, and its marks are the means around their 10% and 90% points. Its count includes its share of the bonds, so a formally empty shell has one too.", "Energies are from the Fermi level, and states are counted down to −12 eV, or −17 for Al 3p. A shell may have gaps between its marks, so its centre is a mean and needn't be a level. Weight in a distant band can pull a mark far out, and the centre too.", "Densities of states are of both spins, and are converged to about 5%, except beside narrow peaks and in dips. Those at the Fermi level are averaged over about 0.1 eV, so beside a steep edge they take in its tail.", "The rest of the states lies in shells that aren't named, such as most elements' outer s, or in no orbital, as between the atoms. Most metals' empty p shells aren't projected on, so their neighbours' counts and shares take in part of that weight.", "The empty d shell of Sr is projected on for the shares, and not for the counts.", "The d shell of Sr is wide enough to take in part of the neighbours' states, so its weight at the Fermi level can be too high."], "caution": "The crystal's structure or ground state is in some doubt; see the notes after the results.", "values": {"filled_shells": {"Pd 4d": {"electrons_per_atom": 9.4, "centre_eV": -3.6, "lower_mark_eV": -4.6, "upper_mark_eV": -2.3}, "Al 3p": {"electrons_per_atom": 2.3, "centre_eV": -2.66, "lower_mark_eV": -6.4, "upper_mark_eV": -0.4}}, "states_at_the_fermi_level_per_eV_per_atom": 0.4, "mean_states_per_eV_per_atom_in_ranges_from_the_fermi_level": {"−1.5 to 0 eV": 0.49, "−0.3 to 0 eV": 0.43, "0 to 0.3 eV": 0.39, "0 to 1.5 eV": 0.34}, "shares_at_the_fermi_level_percent": {"Al 3p": 55, "Sr 4d": 22, "Pd 4d": 9, "the rest": 14}, "states_at_the_fermi_level_per_eV_per_atom_of_its_element": {"Sr 4d": 0.45, "Pd 4d": 0.18, "Al 3p": 0.37}}, "structure": {"cell": {"a": 4.346, "c": 11.057}, "sites": [["Sr", "2a", 0, 0, 0], ["Pd", "2a", 0, 0, 0.3731], ["Al", "2a", 0, 0, 0.6042], ["Al", "4b", 0, 0.5, 0.2538]], "relaxed_in": "r²SCAN", "starting_structure": "a calculated one from the Alexandria database"}, "ground_state": {"method": "r²SCAN", "program": "our DFT code", "energy_above_hull_meV_per_atom": 27, "magnetic_order": "none"}, "notes_on_the_results": {"notes": ["Within 1.5 eV of the Fermi level the density of states, per eV and atom and averaged over about 0.1 eV, is highest (0.58) at −0.65 eV. Within 1.5 eV of the Fermi level it is lowest (0.21) at the upper end of that range.", "The remaining notes are on the crystal's structure and ground state.", "Another structure of this formula, one built by analogy with a form of SrPdGa₃, in space group Cmcm, lies 14 meV per atom below the crystal."]}, "run_times": {"this_property": ["Our DFT code, r²SCAN single point with density of states, 2 runs (5 atoms, 9×9×9 k-mesh, 16×16×16 k-mesh for the density of states): 35 to 38 s each on 4 vCPUs (AMD EPYC).", "Of these, the runs added for the analysis of the shells (methods run: r²SCAN) used 2.3 vCPU-minutes.", "Of these, the runs added for the analysis of the Fermi level (methods run: r²SCAN) used 2.5 vCPU-minutes.", "A calculation may also rest on runs that weren't added for it."]}}